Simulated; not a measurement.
{"formula": "ZnRhSnS4", "space_group": "Imma", "property": "Bader charges", "method": {"name": "r²SCAN, with Bader's analysis of the density", "program": "our DFT code", "known_error": "In our tests on over 100 crystals, our DFT code's and VASP's mean charges of an element differed by 0.01 e in the median, and by about 0.3 e at most, in perchlorates, where our DFT code's match a calculation with all the electrons."}, "notes": ["Sites are numbered by element in the order of the structure's list, and are given only where an element's atoms differ by 0.05 e or more.", "A Bader charge is not an oxidation state: in a salt it's usually smaller, and in an alloy it also counts how the atoms share the space.", "Our own script averages the atoms' charges, and gives any maximum of the density on a bond between two like atoms of a non-metal or metalloid to those atoms.", "Electrons between the atoms, as in an electride, count as an atom's unless the density has a maximum there.", "The values leave out spin–orbit coupling.", "The remaining notes are on the crystal's structure and ground state.", "The magnetic orders were compared without spin–orbit coupling, which is strong on Rh, and can change which is lowest."], "caution": "The crystal's structure or ground state is in some doubt; see the notes after the results.", "values": {"mean_charges_e": {"Zn": 0.92, "Rh": 0.58, "Sn": 1.6, "S": -0.78}, "charges_of_unlike_sites_e": {"S1": -0.72, "S2": -0.83}, "mean_basin_volumes_Å3": {"Zn": 14.6, "Rh": 14.6, "Sn": 15.0, "S": 23.2}}, "structure": {"cell": {"a": 7.377, "b": 7.392, "c": 10.052}, "sites": [["Zn", "4e", 0, 0.25, 0.6349], ["Rh", "4c", 0.25, 0.25, 0.25], ["Sn", "4a", 0, 0, 0], ["S", "8h", 0, 0.0309, 0.2524], ["S", "8i", 0.2463, 0.25, 0.0136]], "relaxed_in": "r²SCAN", "starting_structure": "a calculated one from the Alexandria database"}, "ground_state": {"method": "r²SCAN", "program": "our DFT code", "energy_above_hull_meV_per_atom": 89, "magnetic_order": "antiferromagnetic"}, "notes_on_the_results": {"notes": ["The remaining notes are on the crystal's structure and ground state.", "Only some starts reach its moments, and DFT often gives such a metal moments that the real one lacks, so this one's may not be real."]}, "run_times": {"this_property": ["Our DFT code, r²SCAN single point with Bader charges (28 atoms, 192 k-points, spin-polarised): 80 s on 16 vCPUs (AMD EPYC)."]}}